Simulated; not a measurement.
{"formula": "Sr6YGa(BO3)6", "space_group": "R-3", "property": "Raman spectrum", "method": {"name": "harmonic modes at Γ, from force constants, Born charges and Raman tensors by perturbation theory in r²SCAN, with Placzek's formula for a powder's areas at 532 nm and 300 K, off resonance", "program": "The DFT code, with our own scripts for the modes, their symmetries and their areas", "known_error": "In our tests on 40 insulators, half of 110 measured Raman lines were met within 1.4%, and nine in ten within 7%; the line of largest area was the one that is measured strongest in 8 of 10 crystals (whose spectra we took from memory), and no efficiency was set against a measured one."}, "notes": ["Strongest means of largest area. Widths aren't calculated, and a narrow line may stand taller.", "Only a few kinds of bond are examined in naming a mode's motion, so it may also stretch others.", "The remaining notes are on the crystal's structure and ground state.", "The gap in r²SCAN is typically 20 to 30% too narrow, by our tests."], "caution": "Some of these results are doubtful; see the notes after them.", "values": {"lines_allowed_by_symmetry": 30, "strongest_line_cm-1": 945, "strongest_line_percent_of_area": 17, "strongest_line_efficiency_1e-9_per_cm_per_sr": 16, "total_efficiency_1e-9_per_cm_per_sr": 97, "lines": [{"frequency_cm-1": 96, "symmetry": "Ag", "area_percent_of_strongest": 5, "kinetic_energy_and_motion": "Sr 88%"}, {"frequency_cm-1": 104, "symmetry": "Eg", "area_percent_of_strongest": 6, "kinetic_energy_and_motion": "Sr 95%"}, {"frequency_cm-1": 112, "symmetry": "Ag", "area_percent_of_strongest": 7, "kinetic_energy_and_motion": "Sr 75%, O 24%"}, {"frequency_cm-1": 136, "symmetry": "Eg", "area_percent_of_strongest": 6, "kinetic_energy_and_motion": "Sr 93%"}, {"frequency_cm-1": 149, "symmetry": "Ag", "area_percent_of_strongest": 7, "kinetic_energy_and_motion": "Sr 93%"}, {"frequency_cm-1": 155, "symmetry": "Ag", "area_percent_of_strongest": 26, "kinetic_energy_and_motion": "O 73%, Sr 19%"}, {"frequency_cm-1": 172, "symmetry": "Eg", "area_percent_of_strongest": 15, "kinetic_energy_and_motion": "Sr 90%"}, {"frequency_cm-1": 197, "symmetry": "Eg", "area_percent_of_strongest": 20, "kinetic_energy_and_motion": "O 84%; shifts BO₃ groups"}, {"frequency_cm-1": 208, "symmetry": "Ag", "area_percent_of_strongest": 2, "kinetic_energy_and_motion": "O 81%"}, {"frequency_cm-1": 215, "symmetry": "Eg", "area_percent_of_strongest": 34, "kinetic_energy_and_motion": "O 86%"}, {"frequency_cm-1": 232, "symmetry": "Eg", "area_percent_of_strongest": 34, "kinetic_energy_and_motion": "O 89%"}, {"frequency_cm-1": 239, "symmetry": "Ag", "area_percent_of_strongest": 6, "kinetic_energy_and_motion": "O 86%; turns BO₃ groups"}, {"frequency_cm-1": 256, "symmetry": "Eg", "area_percent_of_strongest": 9, "kinetic_energy_and_motion": "O 85%; shifts BO₃ groups"}, {"frequency_cm-1": 287, "symmetry": "Ag", "area_percent_of_strongest": 14, "kinetic_energy_and_motion": "O 82%; shifts BO₃ groups"}, {"frequency_cm-1": 304, "symmetry": "Eg", "area_percent_of_strongest": 26, "kinetic_energy_and_motion": "O 87%; shifts BO₃ groups"}, {"frequency_cm-1": 338, "symmetry": "Ag", "area_percent_of_strongest": 96, "kinetic_energy_and_motion": "O 88%"}, {"frequency_cm-1": 347, "symmetry": "Eg", "area_percent_of_strongest": 71, "kinetic_energy_and_motion": "O 94%; turns BO₃ groups"}, {"frequency_cm-1": 432, "symmetry": "Ag", "area_percent_of_strongest": 8, "kinetic_energy_and_motion": "O 89%; turns BO₃ groups"}, {"frequency_cm-1": 584, "symmetry": "Eg", "area_percent_of_strongest": 7, "kinetic_energy_and_motion": "O 91%; bends BO₃ groups"}, {"frequency_cm-1": 591, "symmetry": "Ag", "area_percent_of_strongest": 1, "kinetic_energy_and_motion": "O 92%; bends BO₃ groups"}, {"frequency_cm-1": 604, "symmetry": "Eg", "area_percent_of_strongest": 2, "kinetic_energy_and_motion": "O 91%; bends BO₃ groups"}, {"frequency_cm-1": 611, "symmetry": "Ag", "area_percent_of_strongest": 40, "kinetic_energy_and_motion": "O 86%; bends BO₃ groups"}, {"frequency_cm-1": 763, "symmetry": "Eg", "area_percent_of_strongest": 7, "kinetic_energy_and_motion": "B 77%, O 23%; bends BO₃ groups"}, {"frequency_cm-1": 769, "symmetry": "Ag", "area_percent_of_strongest": 10, "kinetic_energy_and_motion": "B 75%, O 25%; bends BO₃ groups"}, {"frequency_cm-1": 930, "symmetry": "Eg", "area_percent_of_strongest": 4, "kinetic_energy_and_motion": "O 99%; stretches B–O symmetrically"}, {"frequency_cm-1": 945, "symmetry": "Ag", "area_percent_of_strongest": 100, "kinetic_energy_and_motion": "O 99%; stretches B–O symmetrically"}, {"frequency_cm-1": 1198, "symmetry": "Eg", "area_percent_of_strongest": 11, "kinetic_energy_and_motion": "B 76%, O 24%; stretches B–O antisymmetrically"}, {"frequency_cm-1": 1291, "symmetry": "Ag", "area_percent_of_strongest": 4, "kinetic_energy_and_motion": "B 73%, O 27%; stretches B–O antisymmetrically"}, {"frequency_cm-1": 1293, "symmetry": "Eg", "area_percent_of_strongest": 8, "kinetic_energy_and_motion": "B 73%, O 27%; stretches B–O antisymmetrically"}, {"frequency_cm-1": 1321, "symmetry": "Ag", "area_percent_of_strongest": 12, "kinetic_energy_and_motion": "B 69%, O 31%; stretches B–O antisymmetrically"}], "optical_modes_by_where_symmetry_allows_them": {"Raman": "15Ag + 15Eg", "infrared": "16Au + 16Eu"}, "mean_electronic_permittivity": 3.06}, "structure": {"cell": {"a": 12.189, "c": 9.134}, "sites": [["Sr", "18f", 0.0422, 0.4715, 0.305], ["Y", "3a", 0, 0, 0], ["Ga", "3b", 0, 0, 0.5], ["B", "18f", 0.057, 0.1919, 0.2419], ["O", "18f", 0.0071, 0.2629, 0.1913], ["O", "18f", 0.0323, 0.8714, 0.1511], ["O", "18f", 0.0433, 0.1563, 0.388]], "relaxed_in": "r²SCAN", "starting_structure": "a calculated one from the Materials Cloud three-dimensional crystals database, as copied in the data set Massive Atomic Diversity"}, "ground_state": {"method": "r²SCAN", "program": "dft", "energy_above_hull_meV_per_atom": 0, "magnetic_order": "none"}, "notes_on_the_results": {"notes": ["The line at 338 cm⁻¹ is 96% as strong as the strongest, so a small error could make them change places.", "In the vibration at 945 cm⁻¹, with the largest move of an atom taken as 0.1 Å, the first-order changes of length include +0.08 to +0.11 Å for B–O (1.36 to 1.39 Å long, and changing most at 1.39), −0.08 Å for Ga–O (1.99 Å long), −0.04 Å for Y–O (2.27 Å long) and −0.06 to +0.01 Å for Sr–O (2.53 to 2.85 Å long, and changing most at 2.59).", "For the three strongest lines, the sites with at least 15% of the kinetic energy are: O3 (40%), O2 (32%) and O1 (28%) in the Ag line at 945 cm⁻¹; O3 (54%) and O1 (29%) in the Ag line at 338 cm⁻¹; O2 (87%) in the Eg line at 347 cm⁻¹. An element's sites are numbered in the structure's order.", "A separate calculation of its harmonic spectrum, by frozen waves, found no imaginary mode at its own wavevectors."]}, "run_times": {"this_property": ["r²SCAN DFPT Γ-point phonons, permittivity and Born charges with their ground state (32 atoms, 3×3×3 k-mesh, further k-points of its own for the field's response): 54 s on 16 vCPUs (AMD EPYC).", "r²SCAN DFPT Raman tensors and χ⁽²⁾ with their ground state (32 atoms, 2×2×2 k-mesh, 3×3×3 k-mesh for the density and further k-points of its own for the field's response): 72 s on 16 vCPUs (AMD EPYC).", "Together these used 34 vCPU-minutes."]}}